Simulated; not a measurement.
{"formula": "Cs2SnI2Cl2", "space_group": "I4/mmm", "property": "effective masses", "method": {"name": "r²SCAN+rVV10 without spin–orbit coupling or phonons, as the bare bands' conductivity masses, averaged over each edge's carriers at 300 K", "program": "The DFT code and BoltzTraP2 26.3.1", "known_error": "In our tests against HSE06 with spin–orbit coupling, r²SCAN's mean masses were 8% off for the electrons of 12 semiconductors and 13% off for the holes of nine, which were mostly too light."}, "notes": ["A carrier's mass is the harmonic mean over directions.", "The distance to the next band is the least at one k-point, among the states within 0.1 eV of the edge.", "Spin–orbit coupling on its heavy atoms can change the masses markedly.", "Values are capped at 50 mₑ. A heavier mass is only rough, and the interpolation's noise can make it far too light.", "Coordinates of k are in the reciprocal axes of the conventional cell.", "The remaining notes are on the crystal's structure and ground state.", "The gap of a halide in r²SCAN+rVV10 is typically 25 to 35% too narrow, by our tests.", "With spin–orbit coupling a gap in r²SCAN+rVV10 is usually too narrow, so it needn't be nearer the real one than the gap without."], "values": {"electron_mass_mₑ": 0.36, "electron_masses_by_direction_mₑ": {"in the ab plane": 0.25, "along c": 2.8}, "electron_density_of_states_mass_mₑ": 0.76, "effective_density_of_conduction_states_at_300_K_per_cm3": 1.6e+19, "conduction_bottom_at": "zone-boundary point k = (0.5, 0.5, 0)", "distance_to_the_next_conduction_band_eV": 0.0, "hole_mass_mₑ": 0.28, "hole_masses_by_direction_mₑ": {"in the ab plane": 0.18, "along c": "over 50"}, "hole_density_of_states_mass_mₑ": 0.85, "effective_density_of_valence_states_at_300_K_per_cm3": 2e+19, "valence_top_at": "zone-boundary point k = (0.5, 0.5, 0)", "distance_to_the_next_valence_band_eV": 1.62}, "structure": {"cell": {"a": 5.555, "c": 18.804}, "sites": [["Cs", "4e", 0, 0, 0.3711], ["Sn", "2a", 0, 0, 0], ["I", "4e", 0, 0, 0.1681], ["Cl", "4c", 0, 0.5, 0]], "relaxed_in": "r²SCAN+rVV10", "starting_structure": "a calculated one from the Open Quantum Materials Database"}, "ground_state": {"method": "r²SCAN+rVV10", "program": "dft", "energy_above_hull_meV_per_atom": 0, "magnetic_order": "none"}, "notes_on_the_results": {"notes": ["Holes, whose edge lies at the zone-boundary point k = (0.5, 0.5, 0): 0.18 mₑ in the ab plane and 4400 along c, with a harmonic mean of 0.28. Their density-of-states mass, with all bands and valleys, is 0.85 mₑ. At the edge's own wavevector, the next band lies 1.72 eV lower. Among the states within 0.1 eV of the edge, that vertical distance falls to about 1.62 eV."]}, "run_times": {"this_property": ["r²SCAN+rVV10 single point with band energies, 2 runs (7 atoms, 32 k-points): 4 s (bands at 1 k-point) and 7 s (bands at 30 k-points) on 4 vCPUs (AMD EPYC).", "r²SCAN+rVV10 single point with band energies, 5 runs (7 atoms, 32 k-points): from 7 s (bands at 101 k-points) to 13 s (bands at 320 k-points) on 16 vCPUs (AMD EPYC), summing to 56 s.", "BoltzTraP2, band interpolation and Boltzmann transport (7 atoms, 3 bands, 536 irreducible k-points): 9 s on 4 vCPUs (Intel Xeon).", "Together these used 16 vCPU-minutes."]}}